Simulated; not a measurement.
{"formula": "Ac(NO3)(OH)2", "space_group": "P2_1", "property": "band gap", "method": {"name": "HSE06, without phonons or spin–orbit coupling, but for the values that name the coupling", "program": "dft", "known_error": "In our tests on crystals other than halides to which it gave 4 to 6 eV, HSE06 missed 14 measured band gaps by 0.4 eV on average, nearly always too narrow, and 28 edges of absorption by as much, either way."}, "notes": ["The nitrate ion also absorbs light near 4.1 eV, by an excitation within the ion, which a band gap leaves out (in water at 303 nm: Holliman et al., 2017, Sci. Rep. 7, 11105).", "HSE06's band edges were sought on its k-mesh, at points where the ground state's bands lie at or near their edges, and where its own levels pointed to a narrower gap. So a place that symmetry doesn't fix is usually taken from those bands, and is only rough.", "The change that spin–orbit coupling makes to the gap is from HSE06 made self-consistent with it.", "Coordinates of k are in the reciprocal axes of the conventional cell."], "structure": {"cell": {"a": 6.366, "b": 4.165, "c": 7.88, "beta": 104.79}, "sites": [["Ac", "2a", 0.2094, 0, 0.3836], ["N", "2a", 0.2698, 0.411, 0.0426], ["H", "2a", 0.149, -0.002, 0.7658], ["H", "2a", 0.3488, 0.4828, 0.6819], ["O", "2a", 0.0493, 0.9997, 0.6502], ["O", "2a", 0.1586, 0.1585, 0.0304], ["O", "2a", 0.2936, 0.5502, 0.9109], ["O", "2a", 0.3562, 0.5186, 0.1947], ["O", "2a", 0.3803, 0.4956, 0.5683]], "relaxed_in": "r²SCAN+rVV10", "starting_structure": "a guess, made by putting other elements into another crystal's structure, and relaxing or resizing it with learned potentials"}, "values": {"band_gap_eV": 5.15, "gap_type": "indirect", "valence_top_at": "near k = (0.5, 0.3, −0.5)", "conduction_bottom_at": "zone-boundary point k = (0, 0.5, 0)", "least_direct_gap_eV": 5.2, "least_direct_gap_at": "near k = (0.5, 0.37, −0.02)", "band_gap_with_spin_orbit_eV": 5.04, "least_direct_gap_with_spin_orbit_eV": 5.11}, "ground_state": {"method": "r²SCAN+rVV10", "program": "dft", "energy_above_hull_meV_per_atom": 0, "band_gap_eV": 3.81, "band_gap_with_spin_orbit_eV": 3.72, "magnetic_order": "none"}, "run_times": {"this_property": ["HSE06 single point with band energies, 2 runs (18 atoms): 35 s (24 k-points, bands at 3 k-points) and 65 s (45 k-points, bands at 12 k-points) on 16 vCPUs (Intel Xeon).", "HSE06+SOC single point with band energies (18 atoms, 24 k-points, bands at 3 k-points): 5.4 min on 32 vCPUs (AMD EPYC).", "Together these used 3.3 vCPU-hours."]}}